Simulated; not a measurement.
{"material": "amorphous Sb₂₄Ge₂₀Se₃₀Te₂₆", "family": "selector and phase-change alloys", "design": {"base": "Ge", "second": "Se", "second_percent": 30, "third": "Sb", "third_percent": 24, "fourth": "Te", "fourth_percent": 26}, "nominal_atomic_percent": {"Ge": 20.0, "Sb": 24.0, "Se": 30.0, "Te": 26.0}, "method": "One cell of this glass, which learned potentials quenched from the melt and DFT then relaxed. One cell's values scatter about the glass's. The melts were cooled under a load, which was chosen to bring six trial glasses near their measured densities. So fast a quench leaves more disorder than a real glass has, and the composition may really crystallise or unmix. VASP then calculated the cells in r²SCAN+rVV10 at one k-point, without spin. A cell counts as relaxed if no force is over 0.15 eV/Å. A learned potential proposes how the ions follow a strain or a field, and directions in which it slides are pinned. That can leave one cell's modulus a fifth too high. The moduli are Voigt's averages, an upper bound. Neighbours are counted within 0.4 Å of the sum of their covalent radii but not across four-membered rings, and their means are over the atoms. The mean bond length averages each kind of bond's median. The formation energy is from the elements' crystals and molecules, whose runs had their own cutoff and k-meshes, with no correction. The electrons' responses are plain r²SCAN's. The spectrum is of independent electrons on a finer mesh, with the empty bands raised by HSE06's shift. Tauc's line is fitted where α is 100,000 to 400,000 per cm. The index is at 1550 nm, from that spectrum alone. The index leaves out the defects' absorption, below the Tauc gap or under 0.25 eV in r²SCAN. A nearly gapless cell's index can be a fifth from the others'.", "check_against_measurements": {"summary": "Against measurements on chalcogenide films and glasses, this method's mean error, and its root-mean-square error in a change, were: density 3% low and 4% (32 cases, and 1 with no value); Young's modulus 14% low and 20% (32 cases); index 7% high and 11% (18 cases); dielectric constant κ 4% high and 24% (8 cases, and 2 with no value); Tauc gap 22% low and 29% (27 cases). Over amorphous materials of all sorts, they were 1% high and 2% for 50 bond lengths, and 1% high and 13% for 53 coordination numbers. Between like materials the Tauc gap did no better than predicting no change. There were too few cases to judge dielectric constant κ. No formation energy or thermal conductivity was compared.", "properties": {"density": {"bar": "met", "least_change_taken_as_resolved": "10%"}, "Young's modulus": {"bar": "missed, with an error in a change of 20%, against a bar of 13% and 44% for predicting no change", "least_change_taken_as_resolved": "22%"}, "refractive index": {"bar": "missed, with an error in a change of 11%, against a bar of 3.5% and 22% for predicting no change", "least_change_taken_as_resolved": "13%"}, "mean bond length": {"bar": "missed, with an error in a change of 2.7% among films, against a bar of 2% and 22% for predicting no change", "least_change_taken_as_resolved": "4%"}, "mean coordination number": {"bar": "missed, with an error in a change of 13% (15% among films), against a bar of 10% and 69% for predicting no change", "least_change_taken_as_resolved": "17%"}}, "failed": {"Tauc gap, between like materials": "an error in a change of 29%, against a bar of 9% and 24% for predicting no change"}}, "atoms_in_the_cell": {"Ge": 20, "Sb": 24, "Se": 30, "Te": 26}, "density_g_per_cm3": 5.267, "youngs_modulus_gpa": 22.125, "mean_coordination": 2.76, "mean_bond_length_angstrom": 2.657, "formation_energy_ev_per_atom": -0.073, "static_dielectric_constant": 25.402, "refractive_index": 3.924, "tauc_gap_ev": 0.821, "bulk_modulus_gpa": 17.068, "shear_modulus_gpa": 8.616, "electronic_dielectric_constant": 12.795, "hse06_gap_between_levels_at_gamma_ev": 0.942, "failures": [], "structure_from_the_learned_potential": {"cubic_cell_side_angstrom": 14.59, "positions_angstrom": {"Ge": [[7.455, 9.359, 0.774], [3.366, 11.713, 5.31], [0.201, 3.738, 3.861], [8.684, 12.165, 2.276], [12.216, 5.751, 0.781], [10.436, 13.851, 8.332], [6.479, 12.776, 3.407], [1.67, 2.205, 12.916], [13.854, 9.06, 9.677], [9.064, 5.716, 8.229], [2.929, 3.437, 1.488], [3.205, 9.625, 13.137], [12.527, 1.893, 6.484], [11.364, 7.098, 11.955], [11.27, 4.199, 3.723], [13.144, 12.829, 6.714], [6.638, 1.287, 1.78], [7.665, 7.108, 9.729], [12.481, 11.915, 2.163], [13.487, 8.996, 14.255]], "Sb": [[13.493, 12.973, 13.188], [12.126, 6.645, 7.05], [7.801, 0.118, 10.948], [6.363, 3.225, 4.513], [13.553, 13.154, 9.4], [0.972, 11.11, 9.994], [14.263, 5.265, 11.927], [1.744, 10.596, 7.294], [1.52, 11.134, 1.518], [1.643, 6.041, 3.576], [2.628, 7.847, 7.163], [14.05, 10.585, 5.555], [10.33, 2.11, 0.771], [7.527, 11.333, 8.297], [9.058, 7.827, 2.341], [6.363, 8.091, 13.265], [4.424, 12.015, 10.791], [4.842, 0.639, 8.414], [2.653, 2.438, 5.875], [5.256, 5.18, 7.903], [6.46, 9.364, 4.802], [6.53, 3.691, 12.602], [0.768, 0.967, 9.29], [12.696, 2.327, 12.041]], "Se": [[9.638, 7.015, 6.345], [5.437, 3.387, 1.943], [5.093, 12.162, 7.96], [9.463, 4.332, 2.216], [0.978, 10.479, 13.395], [1.725, 1.959, 3.199], [1.652, 0.201, 11.609], [11.178, 5.275, 9.183], [5.315, 13.988, 1.589], [13.895, 0.194, 5.526], [11.099, 7.782, 14.449], [11.66, 1.348, 8.672], [2.51, 14.143, 7.982], [8.625, 11.272, 0.041], [3.329, 1.636, 14.449], [0.572, 7.12, 5.723], [12.52, 9.321, 11.613], [12.356, 9.267, 7.796], [14.234, 2.419, 14.125], [10.534, 2.904, 5.614], [1.196, 12.252, 4.178], [12.926, 2.819, 2.695], [5.219, 0.483, 11.088], [10.809, 12.941, 6.207], [3.54, 4.816, 5.057], [7.955, 1.502, 14.372], [2.089, 4.225, 11.753], [7.994, 1.283, 3.72], [11.934, 11.256, 14.372], [4.906, 1.215, 5.293]], "Te": [[5.521, 10.438, 2.282], [6.77, 6.824, 3.751], [0.398, 6.708, 9.531], [3.855, 7.553, 14.545], [10.799, 12.05, 10.113], [14.241, 3.859, 6.52], [9.683, 10.174, 3.816], [10.61, 13.91, 2.436], [0.201, 6.439, 14.399], [3.579, 8.946, 4.685], [3.405, 3.193, 8.722], [3.793, 9.182, 10.638], [9.191, 8.534, 11.197], [14.563, 13.573, 1.191], [7.196, 11.504, 11.087], [7.726, 5.764, 14.144], [11.21, 0.126, 13.021], [4.566, 11.728, 13.749], [14.34, 9.125, 2.342], [8.641, 2.972, 10.942], [10.892, 4.141, 13.277], [6.318, 8.592, 8.071], [7.979, 14.524, 8.088], [12.34, 6.572, 3.721], [5.575, 5.825, 10.737], [7.583, 3.62, 7.523]]}}, "structure_relaxed_by_dft": {"cubic_cell_side_angstrom": 14.693, "positions_angstrom": {"Ge": [[7.589, 9.443, 0.83], [3.462, 11.727, 5.487], [0.197, 3.65, 3.955], [8.79, 12.282, 2.341], [12.355, 5.738, 0.786], [10.469, 13.986, 8.353], [6.558, 12.861, 3.437], [1.665, 2.097, 12.952], [13.916, 9.14, 9.827], [9.142, 5.755, 8.202], [2.827, 3.323, 1.468], [3.216, 9.711, 13.19], [12.561, 1.894, 6.482], [11.521, 7.233, 12.082], [11.427, 4.268, 3.717], [13.231, 12.949, 6.781], [6.684, 1.327, 1.768], [7.829, 7.206, 9.706], [12.656, 12.158, 2.339], [13.609, 9.089, 14.477]], "Sb": [[13.5, 13.029, 13.401], [12.283, 6.656, 7.25], [7.813, 0.122, 10.957], [6.27, 3.318, 4.487], [13.612, 13.194, 9.518], [0.958, 11.205, 9.915], [14.403, 5.199, 12.047], [1.666, 10.539, 7.249], [1.633, 11.363, 1.489], [1.572, 5.978, 3.649], [2.687, 7.834, 7.192], [14.19, 10.838, 5.351], [10.362, 2.24, 0.762], [7.691, 11.578, 8.375], [9.257, 7.972, 2.396], [6.403, 8.224, 13.405], [4.406, 12.086, 10.812], [4.849, 0.556, 8.426], [2.672, 2.329, 5.926], [5.194, 5.234, 7.964], [6.591, 9.376, 4.909], [6.541, 3.8, 12.553], [0.659, 0.84, 9.388], [12.614, 2.277, 12.079]], "Se": [[9.848, 6.966, 6.3], [5.365, 3.354, 1.903], [5.098, 12.32, 7.98], [9.614, 4.468, 2.194], [1.013, 10.617, 13.593], [1.72, 1.868, 3.242], [1.626, 0.074, 11.678], [11.172, 5.178, 9.243], [5.453, 14.069, 1.553], [13.922, 0.195, 5.51], [11.177, 7.757, 14.556], [11.669, 1.387, 8.673], [2.443, 14.306, 7.922], [8.662, 11.41, 0.092], [3.248, 1.477, 14.569], [0.592, 7.042, 5.813], [12.706, 9.458, 11.852], [12.359, 9.22, 8.017], [14.284, 2.422, 14.088], [10.619, 2.955, 5.571], [1.29, 12.508, 4.32], [13.047, 2.806, 2.72], [5.218, 0.47, 11.099], [10.878, 13.077, 6.233], [3.547, 4.753, 5.037], [7.991, 1.645, 14.463], [2.126, 4.127, 11.823], [8.047, 1.441, 3.692], [12.02, 11.352, 0.03], [4.983, 1.2, 5.309]], "Te": [[5.639, 10.498, 2.359], [6.98, 6.867, 3.792], [0.43, 6.799, 9.719], [3.871, 7.657, 14.619], [10.539, 12.114, 10.074], [14.343, 3.797, 6.613], [9.738, 10.3, 3.957], [10.698, 14.055, 2.548], [0.243, 6.481, 14.455], [3.699, 8.931, 4.74], [3.397, 3.19, 8.714], [3.764, 9.231, 10.69], [9.276, 8.591, 11.295], [14.654, 13.782, 1.229], [7.155, 11.636, 11.146], [7.649, 5.796, 14.242], [11.215, 0.072, 13.223], [4.676, 11.739, 13.789], [0.089, 9.255, 2.454], [8.666, 2.955, 10.946], [10.977, 4.204, 13.364], [6.418, 8.719, 8.126], [7.989, 14.675, 8.064], [12.566, 6.623, 3.779], [5.677, 5.97, 10.748], [7.558, 3.751, 7.478]]}}, "run_times": ["melt and quench on a learned NEP in LAMMPS, and an anneal on PET-MAD-S 1.6, 6 runs (100 atoms): 1,027 to 1,486 s each on 4 vCPUs (AMD EPYC).", "r²SCAN+rVV10 relaxation in VASP, 6 runs (100 atoms): 648 to 1,396 s each on 16 vCPUs (AMD EPYC, Intel Xeon).", "r²SCAN response to a field in VASP, 3 runs (100 atoms): 1,289 to 8,052 s each on 16 vCPUs (AMD EPYC, Intel Xeon).", "r²SCAN+rVV10 elastic constants in VASP, 6 runs (100 atoms): 562 to 1,783 s each on 16 vCPUs (AMD EPYC, Intel Xeon).", "HSE06 levels in VASP, 4 runs (100 atoms): 126 to 1,272 s each on 16 vCPUs (AMD EPYC, Intel Xeon).", "r²SCAN optical spectrum in VASP, 4 runs (100 atoms): 570 to 1,769 s each on 16 vCPUs (AMD EPYC, Intel Xeon).", "r²SCAN+rVV10 force constants in VASP, 2 runs (100 atoms): 463 to 729 s each on 16 vCPUs (AMD EPYC, Intel Xeon).", "r²SCAN response to a field in VASP, with no result: 6,880 s on 16 vCPUs (AMD EPYC)."]}